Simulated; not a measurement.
{"formula": "Fe3Sn2", "space_group": "R-3m", "property": "relaxed structure and ground state", "method": {"name": "RPBE", "program": "dft", "in_general": "The crystal is relaxed with density functional theory in a plane-wave PAW code, using RPBE, a GGA functional, with spin. DFT starts from a learned potential's guess (PET-MAD or PET-OMat) where that lies near the starting structure, and from the starting structure too where the guess goes far. A few collinear magnetic orders are tried wherever a moment survives, and the relaxation keeps the starting symmetry unless such an order lowers it. All this is at 0 K, for perfectly ordered crystals, without zero-point energy, spin–orbit coupling, a Hubbard U or long-range dispersion forces."}, "structure": {"cell": {"a": 5.38, "c": 20.044}, "sites": [["Fe", "18h", 0.1591, 0.8409, 0.4473], ["Sn", "6c", 0, 0, 0.1049], ["Sn", "6c", 0, 0, 0.3305]], "relaxed_in": "RPBE", "starting_structure": "a calculated one from the Materials Project", "before_relaxation": {"space_group": "R-3m", "cell": {"a": 5.327, "c": 20.003}, "sites": [["Fe", "18h", 0.1595, 0.8405, 0.4469], ["Sn", "6c", 0, 0, 0.1046], ["Sn", "6c", 0, 0, 0.3303]]}}, "values": {"volume_Å3_per_atom": 16.75, "density_g_per_cm3": 8.03, "formation_energy_eV_per_atom": 0.031, "band_gap_eV": 0.0, "magnetic_order": "ferromagnetic", "net_spin_moment_μB_per_formula_unit": 6.33, "largest_atomic_spin_moment_μB": 2.24}, "notes_on_the_results": {"notes": ["Relaxed Fe₃Sn₂: space group R-3m, 10 atoms in the primitive cell, 16.75 Å³ per atom, 8.03 g/cm³", "Neighbours: Fe has 6 Fe (2 at 2.57, 2 at 2.58 and 2 at 2.81 Å) and 5 Sn at 2.70 to 2.81 Å. Sn1 has 9 Fe (6 at 2.70 and 3 at 2.81 Å). Sn2 has 6 Fe (3 at 2.76 and 3 at 2.77 Å) and 3 Sn at 3.11 Å.", "Formation energy: 0.031 eV per atom, from ferromagnetic bcc Fe (space group Im-3m) and grey Sn (space group Fd-3m).", "Magnetism: ferromagnetic, with a net moment of 6.33 μB per formula unit (μ₀M = 0.881 T). The moments within atomic spheres, whose radii are about 0.4 of each atom's shortest bond and so grow with it, are Fe 2.24, Sn1 −0.10, Sn2 −0.07 μB.", "This is the lowest state found from 16 collinear starts. On the structure relaxed from parallel spins, rougher runs with fewer k-points give the states these energies in meV per Fe, by the share of Fe–Fe pairs that are opposed: parallel, 0; none at 2.58 Å, none at 2.81 Å and all at 4.57 Å, +16.8; none at 2.58 Å, 2/3 at 2.81 Å and 1/3 at 4.57 Å, +84; half at 2.58 Å, none at 2.81 Å and none at 4.57 Å, +121. With each relaxed and with the full k-points, the best other state lies 16.1 meV per Fe higher. The list leaves out further states, from +129 up.", "Band gap (RPBE): none, so it is a metal. The density of states at the Fermi level, averaged over about 0.1 eV, is 0.53 per eV per atom. Its spin polarisation is 8%, in favour of the minority spin."]}, "run_times": {"this_calculation": ["RPBE single point, 15 runs: from 11 s (10 atoms, 108 k-points, spin-polarised) to 55 s (10 atoms, 196 k-points, spin-polarised, light settings) on 4 vCPUs (Intel Xeon), summing to 7.3 min.", "RPBE single point, 6 runs (spin-polarised): from 7 s to 28 s (both of those: 20 atoms, 128 k-points, light settings) on 16 vCPUs, summing to 85 s.", "RPBE relaxation, 3 runs (spin-polarised): from 11 s to 34 s (both of those: 10 atoms, 245 k-points, 6 steps) on 16 vCPUs, summing to 62 s.", "RPBE single point with band energies (10 atoms, 784 k-points, bands at 165 k-points, spin-polarised): 18 s on 16 vCPUs (AMD EPYC).", "Together these used 73 vCPU-minutes."]}}